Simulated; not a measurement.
{"formula": "BiGeF7", "space_group": "P2_1", "property": "elastic stiffness", "method": {"name": "r²SCAN, from the stresses under strains of about 1% with the atoms relaxed, at 0 K", "program": "dft", "known_error": "In our tests of r²SCAN on semiconductors and insulators without moments, the bulk modulus was typically 6% from the measured one (167 crystals), and the shear modulus 4%, mostly too high (57)."}, "notes": ["The constants are the independent ones, in Voigt's notation, with x along a and y in the plane of a and b.", "The first three moduli are a polycrystal's, as Hill's means of Reuss's and Voigt's bounds, and they give the sound speeds and the Debye temperature. The hydrostatic bulk modulus is a single crystal's, in the limit of zero pressure. The minimum conductivity is Cahill's estimate of what vibrations alone would carry in the same solid fully disordered, at high temperature, and isn't the crystal's.", "An elastically stable crystal can still have unstable vibrations.", "The values leave out spin–orbit coupling.", "The remaining notes are on the crystal's structure and ground state.", "Without spin–orbit coupling, the gap in r²SCAN of a compound of Pb, Bi or Po can be far wider than the real one, as it is in PbTe and Bi₂Te₃.", "With spin–orbit coupling a gap in r²SCAN is usually too narrow, so it needn't be nearer the real one than the gap without."], "caution": "Some of these results are doubtful; see the notes after them.", "values": {"bulk_modulus_GPa": 41.5, "shear_modulus_GPa": 28.9, "young_modulus_GPa": 70.4, "poisson_ratio": 0.22, "elastically_stable": true, "elastic_constants_GPa": {"C11": 54.3, "C12": 30.0, "C13": 32.1, "C22": 55.2, "C23": 19.5, "C33": 127, "C44": 24.9, "C55": 29.6, "C66": 62.6, "C15": 7.7, "C25": 8.7, "C35": -5.9, "C46": 1.2}, "density_g_per_cm3": 5.44, "hydrostatic_bulk_modulus_GPa": 38.6, "bulk_modulus_bounds_GPa": [38.6, 44.4], "shear_modulus_bounds_GPa": [24.0, 33.8], "universal_anisotropy_index": 2.2, "bulk_over_shear_modulus": 1.44, "young_moduli_along_x_y_z_GPa": [33.4, 37.8, 104], "linear_compressibilities_along_x_y_z_per_TPa": [10.8, 12.1, 3.03], "longitudinal_sound_speed_km_per_s": 3.84, "transverse_sound_speed_km_per_s": 2.3, "mean_sound_speed_km_per_s": 2.55, "debye_temperature_K": 314, "minimum_lattice_thermal_conductivity_W_per_m_K": 0.81}, "structure": {"cell": {"a": 5.972, "b": 5.356, "c": 8.046, "beta": 100.42}, "sites": [["Bi", "2a", 0.1673, 0, 0.1833], ["Ge", "2a", 0.3004, 0.0203, 0.7191], ["F", "2a", 0.0474, 0.8403, 0.7177], ["F", "2a", 0.0884, 0.6513, 0.0335], ["F", "2a", 0.1323, 0.3064, 0.7168], ["F", "2a", 0.2492, 0.0163, 0.4943], ["F", "2a", 0.357, 0.039, 0.9489], ["F", "2a", 0.4523, 0.7126, 0.2842], ["F", "2a", 0.4762, 0.7482, 0.732]], "relaxed_in": "r²SCAN", "starting_structure": "a guess, made by putting other elements into another crystal's structure, and relaxing or resizing it with learned potentials"}, "ground_state": {"method": "r²SCAN", "program": "dft", "energy_above_hull_meV_per_atom": 0, "magnetic_order": "none"}, "notes_on_the_results": {"notes": ["The crystal is so anisotropic that its polycrystal's shear modulus, and what follows from that, is only a rough guide."]}, "run_times": {"this_property": ["r²SCAN relaxation in a fixed cell for the elastic constants, 9 runs (18 atoms, 72 k-points): from 26 s (4 steps) to 42 s (6 steps) on 16 vCPUs (AMD EPYC), summing to 4.9 min."]}}